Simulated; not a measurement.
{"formula": "La2IrPt3Sb4", "space_group": "P-4m2", "property": "electric field gradients and quadrupole couplings", "method": {"name": "r²SCAN", "program": "dft", "known_error": "These runs use's own PAW data, which differ from the ground state's."}, "notes": ["The gradients are for atoms at rest. Vzz is the tensor's principal value of largest size. A coupling is the size of eQVzz/h, for the isotope's tabulated quadrupole moment Q (Stone, IAEA, INDC(NDS)-0833, 2021). A site's number counts its element's sites in the structure's order.", "Spin–orbit coupling is left out, which can move the gradients at and beside Ir, Pt and Sb. In our tests it moved some heavy elements' by next to nothing, and Bi's in Bi₂Se₃ by over half."], "caution": "Some of these results are doubtful; see the notes after them.", "values": {"sites": {"La": {"Vzz_1e21_V_per_m2": -1.15, "asymmetry": 0.15, "isotope": "139La", "quadrupole_coupling_size_MHz": 5.74, "highest_NQR_line_MHz": 1.23}, "Ir": {"Vzz_1e21_V_per_m2": -15.4, "asymmetry": 0.0, "Vzz_axis": "along c", "isotope": "191Ir", "quadrupole_coupling_size_MHz": 304, "highest_NQR_line_MHz": 152}, "Pt1": {"Vzz_1e21_V_per_m2": -9.59, "asymmetry": 0.0}, "Pt2": {"Vzz_1e21_V_per_m2": -4.35, "asymmetry": 0.2}, "Sb1": {"Vzz_1e21_V_per_m2": -12.6, "asymmetry": 0.0, "isotope": "121Sb", "quadrupole_coupling_size_MHz": 165, "highest_NQR_line_MHz": 49.6}, "Sb2": {"Vzz_1e21_V_per_m2": -13.8, "asymmetry": 0.0, "isotope": "121Sb", "quadrupole_coupling_size_MHz": 182, "highest_NQR_line_MHz": 54.5}, "Sb3": {"Vzz_1e21_V_per_m2": -4.34, "asymmetry": 0.93, "isotope": "121Sb", "quadrupole_coupling_size_MHz": 56.9, "highest_NQR_line_MHz": 15.2}}}, "structure": {"cell": {"a": 4.673, "c": 10.44}, "sites": [["La", "2g", 0, 0.5, 0.2362], ["Ir", "1a", 0, 0, 0], ["Pt", "1b", 0.5, 0.5, 0], ["Pt", "2g", 0, 0.5, 0.6247], ["Sb", "1c", 0.5, 0.5, 0.5], ["Sb", "1d", 0, 0, 0.5], ["Sb", "2g", 0, 0.5, 0.8745]], "relaxed_in": "r²SCAN", "starting_structure": "a calculated one from the Alexandria database"}, "ground_state": {"method": "r²SCAN", "program": "dft", "energy_above_hull_meV_per_atom": 85, "magnetic_order": "none"}, "notes_on_the_results": {"notes": ["By Löwdin's projections in the DFT code, Ir's d orbitals hold 8.28 electrons, and dxy + dx²−y² − (dxz + dyz)/2 − dz² is +0.01, with z along the axis of Vzz. These counts move charge from anions to cations, so they compare only between sites with like neighbours, and to about 0.03 electron. A positive imbalance makes Vzz more positive, but uneven p orbitals, which aren't counted, often outweigh it.", "The gradient at Pt1 and Pt2 is what is left of large parts that cancel.", "The gradient at Ir is less sure than the known error says.", "At La, Pt1, Pt2, Sb1, Sb2 and Sb3, a coarser mesh of k-points may change the gradient by up to a quarter, or by 0.04 × 10²¹ V/m² where it is small.", "We haven't compared a gradient at Pt1 and Pt2 with measurement, so the known error doesn't cover it.", "Where the asymmetry is near 1, Vzz's sign and axis say little."]}, "run_times": {"this_property": ["r²SCAN single point with electric field gradients (10 atoms, 1,690 k-points): 3.5 min on 4 vCPUs (Intel Xeon).", "r²SCAN single point with electric field gradients on a coarser k-mesh as a check (10 atoms, 784 k-points): 1.9 min on 4 vCPUs (Intel Xeon).", "r²SCAN single point (10 atoms, 384 k-points): 38 s on 4 vCPUs (AMD EPYC).", "Together these used 24 vCPU-minutes."]}}